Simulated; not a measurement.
{"formula": "NaBS2O8", "space_group": "P2/c", "property": "point defect", "of": {"defect": "Cl on O's site", "site": ["O", "4g", 0.1628, 0.1535, 0.9927]}, "method": {"name": "HSE06 supercell at one k-point, with the atoms held where r²SCAN left them after a search in PBEsol, and corrected for its size", "program": "VASP 6.6.1, with our DFT code for the band gap and the permittivities, and pydefect 0.10.1 for the correction"}, "notes": ["The remaining notes are on the crystal's structure and ground state.", "The gap in r²SCAN is typically 20 to 30% too narrow, by our tests."], "caution": "Some of these results are doubtful; see the notes after them.", "structure": {"cell": {"a": 5.513, "b": 7.535, "c": 7.77, "beta": 108.78}, "sites": [["Na", "2e", 0, 0.066, 0.25], ["B", "2f", 0.5, 0.5457, 0.25], ["S", "4g", 0.3685, 0.2746, 0.0051], ["O", "4g", 0.1628, 0.1535, 0.9927], ["O", "4g", 0.3224, 0.4422, 0.1038], ["O", "4g", 0.3257, 0.3406, 0.8111], ["O", "4g", 0.3747, 0.2121, 0.4131]], "relaxed_in": "r²SCAN", "starting_structure": "a calculated one from the Materials Project"}, "values": {"host_band_gap_eV": 8.24, "stable_charges": [1, -1], "further_charges_may_be_stable": true, "transition_levels": [{"charges": "+1/-1", "above_valence_band_eV": 3.87, "below_conduction_band_eV": 4.37}]}, "ground_state": {"method": "r²SCAN", "program": "our DFT code", "energy_above_hull_meV_per_atom": 0, "magnetic_order": "none"}, "notes_on_the_results": {"notes": ["Charges from +1 to −1 were calculated, in a supercell of 96 atoms whose images lie 11.0 Å apart. There, at one mean-value k-point, away from Γ, VASP relaxed 13 defect structures with PBEsol, and then, with r²SCAN, the best at each charge that the defect held. A relaxation stops, often at its first step in the second functional, once it is predicted to gain under 4 meV more in the first or 8 meV in the second, and that gain is counted. One that runs out of steps may have up to 50 meV left. The size correction (after Kumagai and Oba) uses a static permittivity of 3.4 to 5.9 by axis. Of three sites it is on the one that is lowest at a charge of +1, by 0.40 and 0.52 eV in PBEsol. Its other charges were started only there, and on another site its levels may differ. Of the four sites that O has, only three were calculated.", "VASP then ran HSE06 on three of the defect's structures and on the perfect cell, with the atoms held. Those are the states that were stable in r²SCAN or might become so, and the hybrid hasn't tested any other charge. The valence-band top is the perfect cell's highest level, moved by r²SCAN's step from its k-point to the true top, and the gap of 8.2 eV is HSE06's by our DFT code.", "As the Fermi level rises through the gap, the defect's charge goes from +1 to −1. (+1/−1) lies 3.87 eV above the valence-band top and 4.37 eV below the conduction-band bottom. It takes more than one electron at once, but there the charge 0 lies 0.09 eV higher, so near that a negative U isn't shown.", "Counting from the valence-band top, the study from r²SCAN's energies, in the same gap, has (+1/0) at 3.75 eV; (0/−1) at 3.76 eV.", "At a charge of +1, it has 1 S at 1.95 Å and 2 Na at 2.84 to 2.87 Å, where O had 1 S at 1.43 Å and 2 Na at 2.45 to 2.53 Å, and lies 0.4 Å off the site. At a charge of −1, it has 2 Na at 2.57 to 2.74 Å, 5 O at 2.89 to 2.99 Å and 2 S at 2.91 to 3.07 Å, where O had 1 S at 1.43 Å, 2 O at 2.46 to 3.13 Å and 1 Na at 2.53 Å, and lies 2.2 Å off the site.", "At a charge of −1 it has moved so far that it is really an interstitial beside a vacancy. Only the nearest neighbours are listed, so longer bonds may be left out.", "HSE06 often makes so wide a gap too narrow, by a few tenths of an eV or, in the widest, by over 2 eV, so levels may lie further from one edge or both than is given, and one just inside the true gap may be missed."], "on_the_method": {"known_error": "Twenty donors' levels were 0.13 eV from measured ones on average, but the eight deeper than 0.1 eV were 0.3 off and the worst 1.2."}}, "run_times": {"this_property": ["Our DFT code, r²SCAN single point (24 atoms, 36 k-points): 21 s on 4 vCPUs (Intel Xeon).", "Our DFT code, HSE06 single point (24 atoms, 20 k-points): 26 s on 16 vCPUs (AMD EPYC).", "Our DFT code, r²SCAN single point with band energies (24 atoms, 72 k-points, bands at 4 k-points): 4 s on 16 vCPUs (AMD EPYC).", "Our DFT code, r²SCAN DFPT Γ-point phonons, permittivity and Born charges with their ground state (24 atoms, 36 k-points, further k-points of its own for the field's response): 44 s on 16 vCPUs (AMD EPYC).", "pydefect, finite-size charge corrections, 14 runs: 2 to 4 s each on 4 vCPUs, summing to 39 s.", "Its runs, timed or not, include those on the perfect crystal, and the semilocal search for the defect's structures."]}}